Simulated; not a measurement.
{"film": "amorphous InGaZnO₄ of low density (4.75 g/cm³)", "defect": "an oxygen vacancy", "method": "Plane-wave PAW DFT in VASP 6.6.1, with the potentials In_d, Ga_d_GW, Zn, O and H, at 450 eV, in a periodic amorphous cell of about 72 metal atoms, made self-consistent at the one k-point (¼, ¼, ¼). Each run begins with a rough one in PBEsol, which in a charged cell gives a BRMIX warning, as it starts from neutral atoms. Every run is a single point at a structure that r²SCAN relaxed in our DFT code, in a cell that a learned potential had quenched. A defect's structure is a minimum from a search about one site. It needn't be the lowest there, nor its charge the stable one. The cell has one defect for about 100 O, and a uniform background cancels any charge. Its O are matched to the perfect film's by the least movement, which also names any vacant site, and a distance from the defect is from the nearest of that site and its H. r²SCAN and LAK are meta-GGAs, and HSE06 is a screened hybrid. A quadrupole coupling, as NMR sees it, is C_Q = eQV_zz/h, where V_zz is the largest principal value in size of the electric field gradient at the nucleus, with the atoms at rest and no spin. η is that tensor's asymmetry, from 0 to 1, and near 1 the sign of C_Q means little. Q is 2.85783 for ²H, −25.58 for ¹⁷O, 772 for ¹¹⁵In, 107 for ⁷¹Ga and 122 for ⁶⁷Zn, in mb (Pyykkö, Mol. Phys. 116, 1328, 2018), the last good to 8%. The cores are frozen, so their polarisation is left out. The atoms described are any H, any hydroxyl's O, the nearest metal to any H on metal and, where electrons are trapped, the nearby metal or pair of metals whose spheres gain most s electrons in r²SCAN. Beside an H, those must also match the metals that hold the electrons in our DFT code. If that leaves no O or no metal, the most changed one is added, which is that within 4 Å whose 1s level the defect moves most, up or down. In, Ga and Zn count as bonded to O within 2.65, 2.35 and 2.5 Å, and to H within 2.45, 2.2 and 2.25, and H to O within 1.3.", "film's_making": "The film is modelled by 8 cubic, periodic and stoichiometric cells of 168 atoms, with no surface and no hydrogen of their own. A learned potential cooled each from a melt, at 10 K/ps from 1,900 to 700 K, in a swollen box that it then released, which left it less dense, with wider voids. r²SCAN relaxed the cells to zero pressure, though a cube keeps a shear stress of about 1 GPa, and aged them: it put a vacancy (neutral, and +2) or a proton at each O, or a hydride beside each metal atom, relaxed, undid that and relaxed again, and kept any form that was over 0.04 eV lower with no O–O or metal–metal bond. A wider search can still find lower ones. A sputtered or ALD film isn't made so, and its structure may differ.", "known_errors": "Against PySCF's r²SCAN with all electrons in 11 small molecules, the gradients at In, Ga and Zn were on average 10 to 12% too small with the usual potentials, and 2 to 4% with semicore ones, which free the next s and p shells. With either they were about 4% too small at O, and 3% too large at H. In four cells of amorphous InGaZnO₄, semicore potentials raised In's by 10%, Ga's by 9% and Zn's by 4%. No value here is corrected for that. In five defects' cells with the usual potentials, a cutoff of 600 eV or four k-points moved an element's in r²SCAN by under 1% on average. No larger cell was tried, and no second code has repeated a film.", "lab_check": "Against seven measured couplings of Zn, Ga and O in crystalline oxides and hydroxides, r²SCAN's median miss was 20%, which misses our bar of 15%, LAK's 20% and HSE06's 18%. r²SCAN's were 20 to 26% too small at three Ga, 43% at the one Zn, and up to 17% too large at three O. With semicore potentials, which we tried afterwards, its median miss was 18%. We found none at In or H, or in a film.", "series": "Quadrupole couplings: oxygen vacancies in amorphous InGaZnO₄ of low density (4.75 g/cm³)", "cell": {"name": "cell 3, site 133", "atoms_with_no_defect": "In24 Ga24 Zn24 O96", "side_Å": 13.65, "film's_density_g/cm³": 4.75}, "charge": "+2", "metals_about_the_vacant_site_in_the_perfect_film": "InGa2", "atoms_within_4_Å_of_the_defect_or_described_below,_by_their_numbers_in_this_cell,_xyz_in_Å": "the vacant site: 0.00 0.00 0.00; O 147: 1.01 1.08 0.80; Ga 40: 1.77 -0.57 0.10; Ga 44: -0.59 1.89 0.25; O 132: 1.15 -1.66 -1.27; O 102: -1.90 0.95 1.14; In 12: -2.03 -1.13 0.70; O 72: -0.63 -2.64 0.72; O 98: -1.32 2.13 -1.43; O 87: -2.48 -0.93 -1.36; O 161: 2.05 -1.79 1.46; O 131: 3.25 0.30 -0.58; Ga 33: 0.19 -3.22 -0.82; Ga 30: 1.51 1.81 2.61; Zn 52: -1.67 0.89 3.07; In 1: -3.03 0.96 -1.84; O 93: -0.27 3.65 0.70; O 133: -1.93 -1.17 3.01; O 142: 0.21 1.23 3.65; In 13: 0.43 -2.96 2.51", "about_this_form": ["A wider search in r²SCAN has since found a lower form at this site and charge."], "nuclei": [{"nucleus": "¹⁷O of atom 147", "is": "the most changed O within 4 Å", "neighbours_(and_how_many_O_each_metal_has)": "Ga at 1.88 Å (4 O), Ga at 1.95 Å (4 O), Ga at 2.02 Å (4 O)", "from_the_defect_Å": 1.68, "in_the_perfect_film": "Ga at 1.88 Å (4 O), Ga at 2.03 Å (5 O), In at 2.22 Å (5 O), In at 2.27 Å (5 O)", "moved_from_there_Å": 1.11, "in_the_perfect_film_in_r²SCAN": {"C_Q_MHz": 2.54, "η": 0.64}, "C_Q_MHz": {"r²SCAN": 5.83, "LAK": 5.49, "HSE06": 6.03}, "η": {"r²SCAN": 0.3, "LAK": 0.33, "HSE06": 0.29}}, {"nucleus": "⁷¹Ga of atom 40", "is": "the most changed metal within 4 Å", "neighbours": "O at 1.84, 1.85, 1.86 and 1.95 Å; nearest metal Ga at 3.20 Å", "from_the_defect_Å": 1.86, "in_the_perfect_film": "O at 1.81, 1.83, 1.85 and 1.88 Å; nearest metal Ga at 3.05 Å", "moved_from_there_Å": 0.38, "in_the_perfect_film_in_r²SCAN": {"C_Q_MHz": -8.9, "η": 0.95}, "C_Q_MHz": {"r²SCAN": 18.0, "LAK": 18.1, "HSE06": 18.7}, "η": {"r²SCAN": 0.53, "LAK": 0.52, "HSE06": 0.52}}], "other_atoms_within_4_Å": {"columns": "the atom (and its neighbours), its distance from the defect in Å, C_Q in MHz in the perfect film in r²SCAN, the same here in r²SCAN, LAK and HSE06, and η here in r²SCAN", "rows": ["Ga 44 (4 O, was 5 O) 2.00 -14.6 20.3 20.0 20.8 0.14", "O 132 (Ga2Zn) 2.39 4.48 -4.86 -4.61 -5.00 0.96", "O 102 (InGaZn) 2.41 3.82 4.21 3.89 4.37 0.19", "In 12 (5 O, was 6 O) 2.43 98 -69 -69 -74 0.71", "O 72 (In2Ga) 2.81 5.12 5.36 4.94 5.62 0.21", "O 98 (In2Ga) 2.88 5.48 5.35 4.97 5.54 0.02", "O 87 (In2Zn) 2.98 6.44 6.23 5.74 6.49 0.37", "O 161 (InGa2) 3.09 5.74 6.13 5.72 6.37 0.29", "O 131 (In2Ga) 3.32 4.84 4.52 4.18 4.70 0.50", "Ga 33 (4 O) 3.33 -4.1 6.9 7.1 7.3 0.78", "Ga 30 (4 O) 3.52 -22.3 -35.2 -35.3 -36.7 0.62", "Zn 52 (4 O) 3.60 -32.3 -26.2 -26.3 -27.6 0.95", "In 1 (4 O) 3.67 385 358 350 377 0.90", "O 93 (InGaZn, was In2GaZn) 3.72 1.94 4.18 3.90 4.36 0.61", "O 133 (In3Zn) 3.76 2.96 2.85 2.69 3.03 0.19", "O 142 (InGaZn) 3.86 4.09 4.12 3.74 4.33 0.80", "In 13 (5 O) 3.90 -170 -185 -183 -194 0.75"]}, "run_times": ["r²SCAN ground state, with core levels and field gradients, in VASP, 2 runs (167 to 168 atoms): 928 to 1,730 s each on 16 vCPUs (AMD EPYC, Intel Xeon).", "LAK ground state, with core levels and field gradients, in VASP (167 atoms): 1,068 s on 16 vCPUs (Intel Xeon).", "HSE06 ground state, with core levels and field gradients, in VASP (167 atoms): 2,697 s on 16 vCPUs (AMD EPYC)."]}